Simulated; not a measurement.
{"formula": "SrAu2GeSe2S2", "space_group": "C2", "property": "Raman spectrum", "method": {"name": "harmonic modes at Γ, from force constants by displacements in r²SCAN+rVV10, and Born charges and Raman tensors by perturbation theory in r²SCAN, with Placzek's formula for a powder's areas at 532 nm and 300 K, off resonance", "program": "The DFT code, with our own scripts for the modes, their symmetries and their areas", "known_error": "In our tests on 40 insulators, half of 110 measured Raman lines were met within 1.4%, and nine in ten within 7%; the line of largest area was the one that is measured strongest in 8 of 10 crystals (whose spectra we took from memory), and no efficiency was set against a measured one."}, "notes": ["Strongest means of largest area. Widths aren't calculated, and a narrow line may stand taller.", "Only a few kinds of bond are examined in naming a mode's motion, so it may also stretch others.", "Stability away from Γ wasn't calculated.", "The values leave out spin–orbit coupling."], "caution": "Some of these results are doubtful; see the notes after them.", "structure": {"cell": {"a": 10.358, "b": 7.616, "c": 6.485, "beta": 128.1}, "sites": [["Sr", "2a", 0, 0, 0], ["Au", "2b", 0, 0.3077, 0.5], ["Au", "2b", 0, 0.694, 0.5], ["Ge", "2a", 0, 0.5133, 0], ["Se", "4c", 0.1757, 0.3285, 0.9761], ["S", "4c", 0.1581, 0.6838, 0.3571]], "relaxed_in": "r²SCAN+rVV10", "starting_structure": "a calculated one from the Open Quantum Materials Database"}, "values": {"lines_allowed_by_symmetry": 21, "strongest_line_cm-1": 236, "strongest_line_percent_of_area": 30, "strongest_line_efficiency_1e-9_per_cm_per_sr": 4100, "total_efficiency_1e-9_per_cm_per_sr": 14000, "lines": [{"frequency_cm-1": 26, "symmetry": "B", "area_percent_of_strongest": null, "kinetic_energy_and_motion": "Sr 71%"}, {"frequency_cm-1": 36, "symmetry": "B", "area_percent_of_strongest": null, "kinetic_energy_and_motion": "Sr 53%, Se 22%, Au 19%"}, {"frequency_cm-1": 51, "symmetry": "B", "area_percent_of_strongest": 72, "kinetic_energy_and_motion": "Au 83%"}, {"frequency_cm-1": 69, "symmetry": "A", "area_percent_of_strongest": 2, "kinetic_energy_and_motion": "Au 48%, Sr 22%, Se 18%"}, {"frequency_cm-1": 72, "symmetry": "B", "area_percent_of_strongest": 12, "kinetic_energy_and_motion": "Au 57%, Ge 17%, Se 17%"}, {"frequency_cm-1": 74, "symmetry": "B", "area_percent_of_strongest": 7, "kinetic_energy_and_motion": "Au 51%, Ge 17%, Se 16%"}, {"frequency_cm-1": 79, "symmetry": "A", "area_percent_of_strongest": 13, "kinetic_energy_and_motion": "Au 99%"}, {"frequency_cm-1": 118, "symmetry": "B", "area_percent_of_strongest": 1, "kinetic_energy_and_motion": "Se 66%, Sr 27%"}, {"frequency_cm-1": 124, "symmetry": "A", "area_percent_of_strongest": 9, "kinetic_energy_and_motion": "Se 36%, Sr 31%, Ge 26%"}, {"frequency_cm-1": 135, "symmetry": "B", "area_percent_of_strongest": 5, "kinetic_energy_and_motion": "Ge 41%, Se 23%, S 18%"}, {"frequency_cm-1": 142, "symmetry": "A", "area_percent_of_strongest": 5, "kinetic_energy_and_motion": "Se 66%, Sr 25%"}, {"frequency_cm-1": 167, "symmetry": "B", "area_percent_of_strongest": "<1", "kinetic_energy_and_motion": "S 85%"}, {"frequency_cm-1": 194, "symmetry": "A", "area_percent_of_strongest": 42, "kinetic_energy_and_motion": "Se 99%"}, {"frequency_cm-1": 203, "symmetry": "A", "area_percent_of_strongest": 3, "kinetic_energy_and_motion": "S 81%"}, {"frequency_cm-1": 229, "symmetry": "B", "area_percent_of_strongest": 10, "kinetic_energy_and_motion": "Se 62%, Au 36%"}, {"frequency_cm-1": 236, "symmetry": "A", "area_percent_of_strongest": 100, "kinetic_energy_and_motion": "Se 51%, Ge 29%, S 20%"}, {"frequency_cm-1": 269, "symmetry": "B", "area_percent_of_strongest": 4, "kinetic_energy_and_motion": "Ge 58%, Se 41%"}, {"frequency_cm-1": 310, "symmetry": "A", "area_percent_of_strongest": 26, "kinetic_energy_and_motion": "S 96%; stretches Au–S"}, {"frequency_cm-1": 323, "symmetry": "B", "area_percent_of_strongest": 6, "kinetic_energy_and_motion": "S 81%, Au 17%; stretches Au–S"}, {"frequency_cm-1": 356, "symmetry": "A", "area_percent_of_strongest": 18, "kinetic_energy_and_motion": "S 76%, Ge 23%; stretches Ge–S"}, {"frequency_cm-1": 361, "symmetry": "B", "area_percent_of_strongest": 5, "kinetic_energy_and_motion": "S 68%, Ge 32%; stretches Ge–S"}], "optical_modes_by_where_symmetry_allows_them": {"Raman and infrared": "9A + 12B"}, "mean_electronic_permittivity": 6.76}, "ground_state": {"method": "r²SCAN+rVV10", "program": "dft", "energy_above_hull_meV_per_atom": 55, "magnetic_order": "none"}, "notes_on_the_results": {"notes": ["Its lines under 50 cm⁻¹ aren't counted among the strongest, in the shares or in the efficiencies. They lie close to the laser's own line, and their areas go nearly as the inverse square of an unsure frequency. As calculated, and in percent of the strongest line above 50 cm⁻¹, those areas are 4 at 26 and 13 at 36 cm⁻¹.", "The line at 51 cm⁻¹ is 72% as strong as the strongest, so the calculation's error could make them change places.", "In the vibration at 236 cm⁻¹, with the largest move of an atom taken as 0.1 Å, the first-order changes of length include +0.02 Å for Ge–S (2.25 Å long), +0.15 Å for Ge–Se (2.38 Å long), +0.03 Å for Sr–S (3.03 Å long) and −0.05 to 0.00 Å for Sr–Se (3.15 to 3.52 Å long, and changing most at 3.52).", "For the three strongest lines above 50 cm⁻¹, the sites with at least 15% of the kinetic energy are: Se (51%), Ge (29%) and S (20%) in the A line at 236 cm⁻¹; Au1 (59%) and Au2 (24%) in the B line at 51 cm⁻¹; Se (99%) in the A line at 194 cm⁻¹. An element's sites are numbered in the structure's order.", "With a least direct gap of only 1.09 eV in r²SCAN+rVV10, the Raman strengths are rough, and in our test a gap of 1.2 eV gave ZnO the wrong strongest line. They grow fast as a gap narrows, so any error in the gap shows in them, and a laser of 2.33 eV that is near the real gap, or above it, gives other strengths, by resonance.", "Polar modes are given at their transverse frequencies, with only the Raman area that is scattered within about 15 cm⁻¹ of those. Their longitudinal and oblique waves scatter at other frequencies, up to 376 cm⁻¹, and are left out of the lines, the total and the shares.", "The remaining notes are on the crystal's structure and ground state.", "At its size, the gap in r²SCAN+rVV10 is typically 20 to 40% too narrow, by our tests, and can be under half the real one."]}, "run_times": {"this_property": ["r²SCAN+rVV10 finite-difference Γ-point phonons with their ground state, 2 runs (8 atoms): 2.2 min (108 k-points) and 9.2 min (500 k-points) on 16 vCPUs (Intel Xeon).", "r²SCAN DFPT permittivity and Born charges with their ground state (8 atoms, 108 k-points, further k-points of its own for the field's response): 46 s on 16 vCPUs (AMD EPYC).", "r²SCAN DFPT Raman tensors and χ⁽²⁾ with their ground state (8 atoms, 4×4×4 k-mesh, 7×7×7 k-mesh for the density and further k-points of its own for the field's response): 8.7 min on 16 vCPUs (Intel Xeon).", "Together these used 5.6 vCPU-hours."]}}